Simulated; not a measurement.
{"formula": "Ca3Mn2O7", "space_group": "Cmc2_1", "property": "phonon spectrum", "method": {"name": "harmonic phonons by finite displacements in r²SCAN+U", "program": "The DFT code for the forces and phonopy 4.13 for the interpolation, with our own scripts for the force constants and sums", "known_error": "In our tests of r²SCAN on magnetic insulators, mostly with a U, the highest optical frequency at Γ, without any longitudinal shift, was typically 1% from the measured one and at worst 35% (17 crystals), and the entropy, which lacks the spins' part, up to 22% too low (4)."}, "notes": ["The force constants are from frozen waves at 6 distinct wavevectors, on a superlattice that is at least 10 Å across. One 10.5 Å across wasn't run, since it might have passed our limits on one calculation's memory, time or number of runs.", "The LO–TO splitting is from Born charges and ε∞ found by perturbation theory with PBEsol+U, on the crystal as relaxed in PBEsol+U, with a U of 3.9 eV on Mn, so the longitudinal modes and the highest frequency are less sure than the rest.", "The sums over the modes are given whether or not the crystal survives to each temperature, and leave out anharmonicity, thermal expansion and the spins' part.", "An instability between the calculated wavevectors could be missed, as could a weak one to a uniform strain.", "The Debye temperature is that of a Debye spectrum with the same mean frequency, and can lie far from the usual one, which rests on the sound waves.", "The dispersion's lines are in the reciprocal axes of the conventional cell, and run from Γ up to the wave that doubles the primitive cell. A point with * is interpolated, which is least sure for the lowest branches, and can make a real mode imaginary. At ζ = 0 the longitudinal modes have their shift for that direction.", "Wavevectors q are in the reciprocal axes of the conventional cell.", "The remaining notes are on the crystal's structure and ground state.", "In our tests on oxides, the gap in r²SCAN with a U missed measured ones by 0.5 eV on average, and was about as often too wide as too narrow.", "r²SCAN+U can choose the wrong magnetic order, or give one to a crystal that really has none."], "structure": {"cell": {"a": 19.328, "b": 5.244, "c": 5.243}, "sites": [["Ca", "4a", 0, 0.253, 0], ["Ca", "8b", 0.1866, 0.2562, 0.9436], ["Mn", "8b", 0.098, 0.2492, 0.4688], ["O", "4a", 0, 0.1929, 0.46], ["O", "8b", 0.0866, 0.4618, 0.7574], ["O", "8b", 0.108, 0.0373, 0.1822], ["O", "8b", 0.1955, 0.2913, 0.4743]], "relaxed_in": "r²SCAN+U (U = 1.7 eV on Mn)", "starting_structure": "a measured one from the Crystallography Open Database"}, "values": {"has_imaginary_modes": false, "highest_frequency_cm-1": 794, "optical_frequencies_at_gamma_cm-1": [123, 130, 131, 134, 153, 163, 164, 167, 168, 179, 179, 189, 204, 212, 222, 224, 224, 234, 234, 234, 240, 247, 249, 257, 276, 285, 291, 294, 302, 305, 307, 308, 309, 311, 326, 339, 341, 349, 352, 356, 365, 381, 396, 396, 406, 427, 438, 447, 448, 457, 463, 465, 480, 493, 494, 504, 517, 539, 549, 559, 559, 564, 575, 632, 633, 634, 696, 781, 789], "frequencies_at_zone_boundary_cm-1": {"q = (1, 0, 0)": [68, 69, 90, 91, 117, 127, 127, 147, 161, 162, 172, 172, 175, 182, 187, 192, 210, 212, 220, 228, 229, 233, 238, 241, 245, 261, 268, 273, 285, 290, 290, 298, 306, 306, 312, 315, 319, 329, 338, 346, 350, 352, 363, 364, 381, 399, 401, 406, 434, 446, 454, 456, 461, 467, 477, 477, 493, 497, 510, 536, 548, 559, 559, 564, 575, 622, 632, 634, 685, 732, 781, 789], "q = (1/2, 1/2, 0)": [88, 104, 106, 131, 135, 140, 142, 149, 160, 161, 174, 174, 187, 190, 194, 194, 200, 206, 208, 214, 237, 239, 243, 244, 254, 254, 263, 263, 274, 286, 298, 301, 305, 314, 326, 351, 352, 357, 357, 358, 368, 375, 382, 392, 401, 403, 404, 415, 420, 421, 426, 428, 465, 466, 482, 485, 497, 504, 524, 534, 563, 568, 579, 583, 603, 609, 615, 619, 771, 772, 783, 787], "q = (1/2, 1/2, 1/2)": [107, 107, 114, 114, 129, 129, 147, 147, 158, 158, 173, 173, 186, 186, 203, 203, 212, 212, 216, 216, 228, 228, 245, 245, 266, 266, 274, 274, 295, 295, 313, 313, 328, 328, 331, 331, 340, 340, 343, 343, 369, 369, 377, 377, 384, 384, 407, 407, 427, 427, 436, 436, 473, 473, 498, 498, 513, 513, 529, 529, 542, 542, 550, 550, 565, 565, 578, 578, 751, 751, 759, 759], "q = (1, 0, 1/2)": [113, 113, 119, 119, 138, 138, 145, 145, 154, 154, 174, 174, 186, 186, 206, 206, 211, 211, 230, 230, 243, 243, 250, 250, 257, 257, 276, 276, 280, 280, 295, 295, 300, 300, 328, 328, 353, 353, 354, 354, 373, 373, 378, 378, 411, 411, 417, 417, 422, 422, 438, 438, 457, 457, 474, 474, 491, 491, 539, 539, 559, 559, 578, 578, 612, 612, 618, 618, 777, 777, 777, 777], "q = (0, 0, 1/2)": [116, 116, 118, 118, 133, 133, 148, 148, 159, 159, 173, 173, 187, 187, 206, 206, 208, 208, 218, 218, 229, 229, 256, 256, 258, 258, 283, 283, 295, 295, 303, 303, 313, 313, 330, 330, 346, 346, 348, 348, 374, 374, 375, 375, 403, 403, 411, 411, 424, 424, 435, 435, 463, 463, 466, 466, 501, 501, 512, 512, 567, 567, 583, 583, 612, 612, 618, 618, 774, 774, 778, 778]}, "dispersion_cm-1": {"(ζ, 0, 0)": {"ζ = 0": [0, 0, 0, 123, 130, 131, 134, 153, 163, 164, 168, 168, 179, 179, 190, 204, 212, 222, 224, 226, 234, 234, 234, 243, 247, 249, 257, 285, 291, 292, 294, 302, 306, 307, 308, 309, 312, 326, 339, 341, 349, 356, 357, 365, 381, 396, 403, 406, 438, 447, 448, 456, 463, 465, 479, 480, 493, 494, 504, 539, 548, 559, 559, 564, 575, 632, 633, 634, 666, 717, 781, 789], "ζ = 1/2*": [40, 40, 68, 110, 113, 132, 136, 153, 162, 164, 167, 168, 178, 183, 189, 206, 208, 216, 222, 226, 228, 231, 238, 241, 249, 253, 262, 282, 288, 288, 293, 301, 305, 306, 310, 313, 316, 327, 339, 346, 348, 354, 362, 364, 381, 397, 402, 407, 435, 448, 451, 455, 463, 465, 478, 482, 487, 496, 510, 537, 548, 559, 559, 564, 575, 626, 632, 634, 677, 725, 781, 789], "ζ = 1": [68, 69, 90, 91, 117, 127, 127, 147, 161, 162, 172, 172, 175, 182, 187, 192, 210, 212, 220, 228, 229, 233, 238, 241, 245, 261, 268, 273, 285, 290, 290, 298, 306, 306, 312, 315, 319, 329, 338, 346, 350, 352, 363, 364, 381, 399, 401, 406, 434, 446, 454, 456, 461, 467, 477, 477, 493, 497, 510, 536, 548, 559, 559, 564, 575, 622, 632, 634, 685, 732, 781, 789]}, "(0, ζ, 0)": {"ζ = 0": [0, 0, 0, 123, 130, 131, 134, 153, 163, 164, 167, 168, 179, 188, 189, 204, 212, 222, 224, 229, 234, 234, 236, 240, 247, 249, 257, 276, 285, 294, 295, 302, 305, 307, 308, 309, 311, 339, 339, 341, 352, 356, 361, 381, 391, 396, 396, 427, 437, 447, 448, 457, 463, 464, 480, 482, 494, 502, 504, 517, 539, 549, 559, 559, 564, 632, 633, 634, 696, 723, 782, 789], "ζ = 1/2*": [88, 98, 118, 125, 133, 138, 147, 150, 157, 160, 177, 180, 181, 188, 194, 194, 201, 206, 208, 215, 237, 238, 244, 244, 250, 259, 260, 265, 275, 287, 289, 305, 312, 313, 322, 350, 351, 357, 358, 360, 367, 375, 382, 392, 400, 403, 405, 414, 417, 422, 426, 431, 462, 469, 482, 486, 496, 506, 517, 543, 558, 568, 579, 584, 603, 609, 615, 619, 771, 771, 784, 787], "ζ = 1": [68, 69, 90, 91, 117, 127, 127, 147, 161, 162, 172, 172, 175, 182, 187, 192, 210, 212, 220, 228, 229, 233, 238, 241, 245, 261, 268, 273, 285, 290, 290, 298, 306, 306, 312, 315, 319, 329, 338, 346, 350, 352, 363, 364, 381, 399, 401, 406, 434, 446, 454, 456, 461, 467, 477, 477, 493, 497, 510, 536, 548, 559, 559, 564, 575, 622, 632, 634, 685, 732, 781, 789]}, "(0, 0, ζ)": {"ζ = 0": [0, 0, 0, 125, 130, 131, 134, 154, 163, 164, 167, 175, 179, 179, 189, 204, 218, 224, 224, 228, 234, 234, 234, 240, 248, 249, 257, 276, 285, 291, 294, 305, 305, 307, 309, 311, 313, 326, 339, 347, 349, 352, 365, 381, 396, 396, 406, 427, 437, 438, 447, 449, 457, 465, 478, 480, 493, 502, 504, 517, 539, 549, 559, 564, 575, 632, 633, 633, 696, 721, 781, 789], "ζ = 1/4*": [72, 78, 99, 121, 140, 140, 142, 154, 156, 159, 165, 177, 179, 183, 184, 206, 208, 216, 219, 221, 228, 240, 245, 248, 253, 266, 279, 279, 281, 295, 301, 304, 305, 311, 311, 322, 323, 336, 349, 353, 355, 375, 375, 377, 394, 404, 415, 424, 430, 434, 435, 444, 448, 457, 469, 480, 499, 502, 507, 514, 556, 561, 562, 577, 586, 612, 632, 635, 722, 747, 785, 793], "ζ = 1/2": [116, 116, 118, 118, 133, 133, 148, 148, 159, 159, 173, 173, 187, 187, 206, 206, 208, 208, 218, 218, 229, 229, 256, 256, 258, 258, 283, 283, 295, 295, 303, 303, 313, 313, 330, 330, 346, 346, 348, 348, 374, 374, 375, 375, 403, 403, 411, 411, 424, 424, 435, 435, 463, 463, 466, 466, 501, 501, 512, 512, 567, 567, 583, 583, 612, 612, 618, 618, 774, 774, 778, 778]}}, "density_of_states": {"bin_width_cm-1": 40, "percent_of_modes": [0, 1, 4, 8, 9, 9, 8, 8, 8, 7, 8, 5, 5, 5, 6, 3, 0, 0, 1, 4]}, "mean_frequency_cm-1": 356, "mean_frequency_by_element_cm-1": {"Ca": 217, "Mn": 337, "O": 421}, "debye_temperature_of_the_mean_frequency_K": 682, "widest_gap_cm-1": 31, "branch_groups": [{"branches": 68, "range_cm-1": [0, 635], "kinetic_energy_percent": {"O": 56, "Ca": 26, "Mn": 17}}, {"branches": 4, "range_cm-1": [666, 794], "kinetic_energy_percent": {"O": 93}}], "zero_point_energy_meV_per_atom": 66.2, "vibrational_free_energy_meV_per_atom": {"50 K": 66, "100 K": 65, "200 K": 58, "298 K": 43, "600 K": -39, "1000 K": -203}, "vibrational_entropy_J_per_K_mol_atoms": {"50 K": 0.6, "100 K": 3.4, "200 K": 11.1, "298 K": 18.0, "600 K": 33.1, "1000 K": 45.2}, "isochoric_heat_capacity_J_per_K_mol_atoms": {"50 K": 1.8, "100 K": 7.0, "200 K": 15.2, "298 K": 19.3, "600 K": 23.2, "1000 K": 24.3}, "isochoric_specific_heat_at_298_K_J_per_g_K": 0.675, "mean_on_site_force_constant_N_per_m": {"Ca": 130, "Mn": 428, "O": 195}, "rms_displacement_along_one_axis_at_298_K_Å": {"Ca": 0.08, "Mn": 0.053, "O": 0.081}, "rms_displacement_along_one_axis_at_0_K_Å": {"Ca": 0.048, "Mn": 0.034, "O": 0.056}, "rms_displacement_by_axis_at_298_K_Å": {"Ca": {"a": 0.07, "b": 0.084, "c": 0.086}, "Mn": {"a": 0.056, "b": 0.052, "c": 0.052}, "O": {"a": 0.081, "b": 0.079, "c": 0.082}}}, "ground_state": {"method": "r²SCAN+U", "program": "dft", "energy_above_hull_meV_per_atom": 5, "magnetic_order": "antiferromagnetic"}, "notes_on_the_results": {"notes": ["The optical frequencies at Γ are without the shift of the longitudinal modes, which takes none above the highest.", "The zone's boundary is listed only where a wave doubles the cell. The softest mode there has 35% of its kinetic energy on Mn, 33% on O and 31% on Ca, and moves the atoms mostly along c. Ca moves furthest.", "The forces are those of its calculated antiferromagnetic order at 0 K."]}, "run_times": {"this_property": ["r²SCAN+U single point, 168 runs (spin-polarised): from 33 s (24 atoms, 96 k-points) to 1.9 min (48 atoms, 48 k-points) on 16 vCPUs (AMD EPYC), summing to 3.5 h.", "PBEsol+U single point (24 atoms, 36 k-points, spin-polarised): 20 s on 4 vCPUs (AMD EPYC).", "PBEsol+U single point (24 atoms, 189 k-points, spin-polarised): 38 s on 16 vCPUs (AMD EPYC).", "PBEsol+U relaxation (24 atoms, 36 k-points, spin-polarised, 5 steps): 19 s on 16 vCPUs (AMD EPYC).", "PBEsol+U single point with band energies, 3 runs (24 atoms, 189 k-points, spin-polarised): from 54 s (bands at 30 k-points) to 60 s (bands at 51 k-points) on 16 vCPUs (AMD EPYC), summing to 2.8 min.", "PBEsol+U DFPT permittivity and Born charges with their ground state (24 atoms, 120 k-points, 640-point k-mesh for the field's response in a reduced basis, spin-polarised): 13 min on 32 vCPUs (AMD EPYC).", "phonopy, phonon spectrum and thermal properties from given force constants (24 atoms): 7 s on 4 vCPUs (AMD EPYC).", "phonopy, phonon density of states from given force constants (24 atoms): 4 s on 4 vCPUs (AMD EPYC).", "phonopy, phonon dispersion from given force constants (24 atoms): 2 s on 4 vCPUs (AMD EPYC).", "Together these used 64 vCPU-hours."]}}